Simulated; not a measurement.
{"formula": "Sr8Mg", "space_group": "I4/mmm", "property": "electric field gradients and quadrupole couplings", "method": {"name": "r²SCAN", "program": "dft", "known_error": "In our tests on 74 crystals, 83 quadrupole couplings of various elements lay typically 10% from the measured ones, and within 25% four times in five, though small ones can be far off."}, "notes": ["The gradients are for atoms at rest. Vzz is the tensor's principal value of largest size. A coupling is the size of eQVzz/h, for the isotope's tabulated quadrupole moment Q (Stone, IAEA, INDC(NDS)-0833, 2021). A site's number counts its element's sites in the structure's order."], "caution": "Some of these results are doubtful; see the notes after them.", "structure": {"cell": {"a": 12.746, "c": 5.693}, "sites": [["Sr", "8h", 0.3422, 0.3422, 0], ["Sr", "8i", 0.3276, 0, 0], ["Mg", "2a", 0, 0, 0]], "relaxed_in": "r²SCAN", "starting_structure": "a calculated one from the Alexandria database"}, "values": {"sites": {"Sr1": {"Vzz_1e21_V_per_m2": 1.27, "asymmetry": 0.52, "isotope": "87Sr", "quadrupole_coupling_size_MHz": 9.37, "highest_NQR_line_MHz": 1.53}, "Sr2": {"Vzz_1e21_V_per_m2": -0.31, "asymmetry": 0.28, "isotope": "87Sr", "quadrupole_coupling_size_MHz": 2.25, "highest_NQR_line_MHz": 0.373}, "Mg": {"Vzz_1e21_V_per_m2": -0.01}}}, "ground_state": {"method": "r²SCAN", "program": "dft", "energy_above_hull_meV_per_atom": 53, "magnetic_order": "none"}, "notes_on_the_results": {"notes": ["At Mg, a coarser mesh of k-points changes the gradient by 81%.", "At Sr1 and Sr2, a coarser mesh of k-points may change the gradient by up to a quarter, or by 0.04 × 10²¹ V/m² where it is small.", "At Mg the asymmetry comes out as 0.00, with Vzz along c, and 25Mg's coupling and highest NQR line as 0.044 and 0.013 MHz. Only Vzz is given as a value, and it shows only that the gradient is near zero, since in a metal so small a one may be mostly the k-mesh's noise."]}, "run_times": {"this_property": ["r²SCAN single point with electric field gradients (9 atoms, 1,029 k-points): 17 s on 16 vCPUs (AMD EPYC).", "r²SCAN single point with electric field gradients (9 atoms, 375 k-points): 26 s on 4 vCPUs (Intel Xeon).", "Together these used 6.3 vCPU-minutes."]}}